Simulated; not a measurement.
{"formula": "CaNi6Zn6", "space_group": "Immm", "property": "electric field gradients and quadrupole couplings", "method": {"name": "r²SCAN", "program": "our DFT code", "known_error": "In our tests on 74 crystals, 83 quadrupole couplings of various elements lay typically 10% from the measured ones, and within 25% four times in five, though small ones can be far off."}, "notes": ["The gradients are for atoms at rest. Vzz is the tensor's principal value of largest size. A coupling is the size of eQVzz/h, for the isotope's tabulated quadrupole moment Q (Stone, IAEA, INDC(NDS)-0833, 2021). A site's number counts its element's sites in the structure's order."], "caution": "Some of these results are doubtful; see the notes after them.", "structure": {"cell": {"a": 4.913, "b": 8.21, "c": 8.503}, "sites": [["Ca", "2a", 0, 0, 0], ["Ni", "4h", 0, 0.2637, 0.5], ["Ni", "8k", 0.25, 0.25, 0.25], ["Zn", "4g", 0, 0.3408, 0], ["Zn", "4i", 0, 0, 0.3495], ["Zn", "4j", 0.5, 0, 0.1999]], "relaxed_in": "r²SCAN", "starting_structure": "a calculated one from the Alexandria database"}, "values": {"sites": {"Ca": {"Vzz_1e21_V_per_m2": 0.45, "asymmetry": 0.04, "isotope": "43Ca", "quadrupole_coupling_size_MHz": 0.44, "highest_NQR_line_MHz": 0.094}, "Ni1": {"Vzz_1e21_V_per_m2": -4.27, "asymmetry": 0.09, "isotope": "61Ni", "quadrupole_coupling_size_MHz": 16.7, "highest_NQR_line_MHz": 8.37}, "Ni2": {"Vzz_1e21_V_per_m2": -4.28, "asymmetry": 0.3, "isotope": "61Ni", "quadrupole_coupling_size_MHz": 16.8, "highest_NQR_line_MHz": 8.51}, "Zn1": {"Vzz_1e21_V_per_m2": 6.66, "asymmetry": 0.29, "Vzz_axis": "along b (along its bonds to Ca and Zn)", "isotope": "67Zn", "quadrupole_coupling_size_MHz": 19.7, "highest_NQR_line_MHz": 5.8}, "Zn2": {"Vzz_1e21_V_per_m2": -7.2, "asymmetry": 0.14, "Vzz_axis": "along b", "isotope": "67Zn", "quadrupole_coupling_size_MHz": 21.2, "highest_NQR_line_MHz": 6.35}, "Zn3": {"Vzz_1e21_V_per_m2": -8.7, "asymmetry": 0.13, "Vzz_axis": "along b", "isotope": "67Zn", "quadrupole_coupling_size_MHz": 25.7, "highest_NQR_line_MHz": 7.67}}}, "ground_state": {"method": "r²SCAN", "program": "our DFT code", "energy_above_hull_meV_per_atom": 39, "magnetic_order": "none"}, "notes_on_the_results": {"notes": ["The gradient at Ni1 and Ni2 is less sure than the known error says. In our repeats of gradients over 0.3 × 10²¹ V/m² that passed our other checks, our DFT code's and VASP's sizes differed by over a quarter at 17 of 48 sites of Ni and 12 of 44 of Ir, against 4% of all others.", "At Ca, Ni1 and Ni2, a coarser mesh of k-points may change the gradient by up to a quarter, or by 0.04 × 10²¹ V/m² where it is small."]}, "run_times": {"this_property": ["Our DFT code, r²SCAN single point with electric field gradients, 2 runs (13 atoms): 17 s (540 k-points) and 30 s (1,215 k-points) on 16 vCPUs."]}}